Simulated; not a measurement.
{"formula": "Ca2Ru12P7", "space_group": "P-6", "property": "electric field gradients and quadrupole couplings", "method": {"name": "r²SCAN", "program": "dft", "known_error": "In our tests on 74 crystals, 83 quadrupole couplings of various elements lay typically 10% from the measured ones, and within 25% four times in five, though small ones can be far off."}, "notes": ["The gradients are for atoms at rest. Vzz is the tensor's principal value of largest size. A coupling is the size of eQVzz/h, for the isotope's tabulated quadrupole moment Q (Stone, IAEA, INDC(NDS)-0833, 2021). A site's number counts its element's sites in the structure's order."], "caution": "Some of these results are doubtful; see the notes after them.", "structure": {"cell": {"a": 9.364, "c": 3.932}, "sites": [["Ca", "1a", 0, 0, 0], ["Ca", "1d", "1/3", "2/3", 0.5], ["Ru", "3j", 0.0885, 0.3967, 0], ["Ru", "3j", 0.3963, 0.2248, 0], ["Ru", "3k", 0.0592, 0.7729, 0.5], ["Ru", "3k", 0.5467, 0.1291, 0.5], ["P", "1e", "2/3", "1/3", 0], ["P", "3j", 0.0903, 0.6439, 0], ["P", "3k", 0.2692, 0.0496, 0.5]], "relaxed_in": "r²SCAN", "starting_structure": "a calculated one from the Alexandria database"}, "values": {"sites": {"Ca1": {"Vzz_1e21_V_per_m2": 0.51, "asymmetry": 0.0, "Vzz_axis": "along c", "isotope": "43Ca", "quadrupole_coupling_size_MHz": 0.502, "highest_NQR_line_MHz": 0.108}, "Ca2": {"Vzz_1e21_V_per_m2": -0.1, "asymmetry": 0.0, "Vzz_axis": "along c", "isotope": "43Ca", "quadrupole_coupling_size_MHz": 0.096, "highest_NQR_line_MHz": 0.021}, "Ru1": {"Vzz_1e21_V_per_m2": -4.4, "asymmetry": 0.74, "isotope": "101Ru", "quadrupole_coupling_size_MHz": 48.9, "highest_NQR_line_MHz": 13.5}, "Ru2": {"Vzz_1e21_V_per_m2": 4.38, "asymmetry": 0.6, "isotope": "101Ru", "quadrupole_coupling_size_MHz": 48.7, "highest_NQR_line_MHz": 13.8}, "Ru3": {"Vzz_1e21_V_per_m2": 5.92, "asymmetry": 0.05, "isotope": "101Ru", "quadrupole_coupling_size_MHz": 65.9, "highest_NQR_line_MHz": 19.8}, "Ru4": {"Vzz_1e21_V_per_m2": 8.1, "asymmetry": 0.94, "isotope": "101Ru", "quadrupole_coupling_size_MHz": 90.0, "highest_NQR_line_MHz": 24.0}, "P1": {"Vzz_1e21_V_per_m2": 5.23, "asymmetry": 0.0}, "P2": {"Vzz_1e21_V_per_m2": 3.49, "asymmetry": 0.25}, "P3": {"Vzz_1e21_V_per_m2": -2.29, "asymmetry": 0.53}}}, "ground_state": {"method": "r²SCAN", "program": "dft", "energy_above_hull_meV_per_atom": 0, "magnetic_order": "none"}, "notes_on_the_results": {"notes": ["At Ru1, Ru2, Ru3, Ru4, P1, P2 and P3, a coarser mesh of k-points may change the gradient by up to a quarter, or by 0.04 × 10²¹ V/m² where it is small.", "Where the asymmetry is near 1, Vzz's sign and axis say little."]}, "run_times": {"this_property": ["r²SCAN single point with electric field gradients, 2 runs (21 atoms): 17 s (351 k-points) and 33 s (784 k-points) on 16 vCPUs (AMD EPYC)."]}}